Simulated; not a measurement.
{"formula": "Ga3AlAs4", "space_group": "P-43m", "property": "phonon-limited carrier mobility", "of": {"carriers": "holes"}, "method": {"name": "Iterated Boltzmann equation with all phonons and electron–phonon matrix elements in PBEsol at the structure given, dipoles and quadrupoles included, on bands that our own script fitted to HSE06's, with spin–orbit coupling in the bands but not in the permittivities", "program": "ABINIT 10.8.3, and our DFT code for HSE06's bands", "known_error": "It leaves out defects, dopants and two-phonon scattering, and in our tests on ten mobilities it gave 0.7 to 3.2 times the measured value, and typically 1.7 times."}, "notes": ["The mobility is the ordered model's. Order can split the bands' edges, and scattering by disorder is left out, so the disordered alloy's may be several times lower.", "The remaining notes are on the crystal's structure and ground state.", "The gap in r²SCAN is typically 20 to 30% too narrow, by our tests."], "structure": {"cell": {"a": 5.671}, "sites": [["Ga", "3c", 0, 0.5, 0.5], ["Al", "1a", 0, 0, 0], ["As", "4e", 0.2498, 0.2498, 0.2498]], "relaxed_in": "r²SCAN", "starting_structure": "an ordered model of a disordered alloy, made by putting other elements into a structure from the Materials Project or the Crystallography Open Database and relaxing it with the learned potential PET-OMat"}, "values": {"drift_mobility_300K_cm2_per_V_s": 340, "weighted_mobility_300K_cm2_per_V_s": 190, "diffusion_coefficient_300K_cm2_per_s": 8.8, "momentum_relaxation_time_300K_fs": 87, "acoustic_branches_share_of_resistance_to_nearest_5_percent": 20, "conductivity_mass_300K_in_electron_masses": 0.44, "density_of_states_mass_of_all_valleys_300K_in_electron_masses": 0.67, "effective_density_of_states_300K_1e19_per_cm3": 1.4, "modelled_seebeck_coefficient_at_1e18_per_cm3_300K_microvolt_per_K": 390, "modelled_highest_power_factor_300K_microwatt_per_cm_K2": 21, "electronic_permittivity": 10.4, "static_permittivity": 12.4, "highest_phonon_energy_meV": 45}, "ground_state": {"method": "r²SCAN", "program": "our DFT code", "energy_above_hull_meV_per_atom": 3, "magnetic_order": "none"}, "notes_on_the_results": {"notes": ["The holes lie in one valley at Γ. The band nearest the gap holds 94% of the holes, and the next bands hold the rest.", "The permittivities are PBEsol's, with its gap widened by 0.94 eV, as much as HSE06 widens it between PBEsol's edges. 1/ε∞ − 1/ε₀, together with the polar phonons' energy, sets how strongly those of long wavelength scatter. At shorter wavelengths the scattering keeps more of PBEsol's own screening.", "The Seebeck coefficient and the power factor are from a model with these carriers alone, in which the conductivity is a power of the energy, fitted to the Boltzmann equation's solution. The power factor is the highest within the doping that the model covers, at about 10¹⁹ per cm³. The model leaves out scattering by dopants, screening by their carriers, and phonon drag. In our tests on 19 samples of seven crystals, within the doping that it covers, the model gave 0.3 to 1.4 times the measured Seebeck coefficients, and typically 0.8 times. It gave 1.2 to 6 times four measured power factors. With a third as many wavevectors the power factor is 13% higher. On that mesh the mobility changes the other way, so the difference comes from the model's fitted exponent or the density-of-states mass.", "With PBEsol's own bands (conductivity mass 0.5 mₑ) and electronic permittivity (13.0), the mobility would be about 1.1 times as high. With a third as many wavevectors for the carriers, the mobility is 14% lower, so a finer mesh would probably raise it further."]}, "run_times": {"this_property": ["ABINIT, PBEsol search for band valleys with its ground state (8 atoms, bands with spin–orbit coupling): 17 min on 32 vCPUs (AMD EPYC).", "ABINIT, PBEsol DFPT electron–phonon coupling with its ground state and iterative Boltzmann mobilities (8 atoms, 3×3×3 q-mesh, k-meshes up to 44×44×44 near the band edge, bands with spin–orbit coupling): 2.1 h on 60 vCPUs (AMD EPYC)."]}}